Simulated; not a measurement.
{"formula": "NH3SO3", "space_group": "Pbca", "property": "relaxed structure and formation energy", "method": {"name": "r²SCAN+rVV10", "program": "dft", "known_error": "On molecular and organic crystals with hydrogen in our tests, none with a Hubbard U, it put 14 formation energies 0.1 eV per atom below their measured enthalpies, and made volumes 5% too small, on average. Its competing phases and elements may have used any of our builds. Put on one zero, their energies agreed within 0.13 meV per atom in nine of ten, but about one magnetic run in fifty ended in another state."}, "notes": ["A learned potential took the relaxation's first steps, and DFT finished it. No distortion of lower symmetry was looked for, except any that an order of spins or orbitals brings, so the crystal may be unstable against one.", "The hull is built from a list of measured and predicted phases of these elements, in the same method. Most of those were relaxed by a learned potential and then loosely by DFT, which in a few left the potential's cell as it was.", "The formation energy leaves out zero-point energy, which matters with so much hydrogen, and in our tests those of compounds rich in N–H bonds lay 0.06 to 0.19 eV per atom below their measured enthalpies.", "The cohesive energy is relative to free atoms, and not to free molecules.", "A label such as H1 counts that element's sites, in the structure's order.", "The relaxed crystal is itself among the listed phases, one from the Materials Project.", "In a crystal of molecules, the gap in r²SCAN+rVV10 was typically 35 to 45% narrower than by G₀W₀ in our tests."], "caution": "Some of these results are doubtful; see the notes after them.", "structure": {"cell": {"a": 7.962, "b": 9.199, "c": 7.926}, "sites": [["N", "8c", 0.2384, 0.0785, 0.0384], ["H", "8c", 0.145, 0.5724, 0.0953], ["H", "8c", 0.1948, 0.5251, 0.5142], ["H", "8c", 0.2507, 0.6334, 0.9255], ["S", "8c", 0.0905, 0.1713, 0.1677], ["O", "8c", 0.0531, 0.6794, 0.4435], ["O", "8c", 0.0713, 0.0736, 0.3092], ["O", "8c", 0.1737, 0.1929, 0.7028]], "relaxed_in": "r²SCAN+rVV10", "before_relaxation": {"source": "a calculated one from the Materials Project", "space_group": "Pbca", "cell": {"a": 8.136, "b": 9.381, "c": 8.181}, "sites": [["N", "8c", 0.2396, 0.0776, 0.0382], ["H", "8c", 0.1453, 0.5702, 0.0926], ["H", "8c", 0.1943, 0.5241, 0.5141], ["H", "8c", 0.2499, 0.6329, 0.9288], ["S", "8c", 0.0926, 0.1707, 0.1678], ["O", "8c", 0.0482, 0.6775, 0.4412], ["O", "8c", 0.0751, 0.0745, 0.3057], ["O", "8c", 0.1743, 0.1953, 0.7015]]}}, "values": {"formation_energy_eV_per_atom": -0.966, "energy_above_hull_meV_per_atom": 23, "cohesive_energy_eV_per_atom": 3.89, "band_gap_eV": 6.37, "gap_is_direct": true, "least_direct_gap_eV": 6.37, "density_g_per_cm3": 2.22, "volume_Å3_per_atom": 9.07, "magnetic_order": "none", "dimensions_of_bonding": 0, "is_polar": false, "nearest_neighbours_Å": {"N–H": 1.03, "S–O": 1.44}, "neighbours": {"N": "3 H at 1.03 Å and 1 S at 1.78 Å", "H1, H2 and H3": "1 N at 1.03 Å, facing 1 O at 1.88 to 1.94 Å (N–H···O 154 to 176°)", "S": "3 O (1 at 1.44 and 2 at 1.45 Å) and 1 N at 1.78 Å", "O1, O2 and O3": "1 S at 1.44 to 1.45 Å"}, "lowest_mixture_of_other_formulas": [{"formula": "NH4(H2SO4)(HSO4)", "space_group": "P2_1/c", "share_of_atoms": 0.703, "formation_energy_eV_per_atom": -1.121, "structure_is_from": "the Materials Project"}, {"formula": "(NH4)3(HSO4)(SO4)", "space_group": "P-1", "share_of_atoms": 0.203, "formation_energy_eV_per_atom": -0.974}, {"formula": "N2", "space_group": "P4_2/mnm", "share_of_atoms": 0.062, "formation_energy_eV_per_atom": -0.047, "structure_is_from": "the Materials Project"}, {"formula": "S", "share_of_atoms": 0.031}], "energy_above_that_mixture_meV_per_atom": 23}, "measured": ["Measured: density 2.12 g/cm³.", "Measured: density 2.15 g/cm³ (orthorhombic).", "Measured: density 2.126 g/cm³ (298 K).", "Measured: formation enthalpy -161.3 kcal/mol, or -0.8743 eV/atom (298 K).", "Measured: formation enthalpy -675 kJ/mol (298 K)."], "notes_on_the_results": {"notes": ["The strongest bonds, judged by their lengths, form separate NH₃SO₃ groups, and the shortest contact between those is H–O at 1.88 Å. Between atoms other than H it is N–O at 2.75 Å.", "The formation energy is relative to N₂ molecules, H₂ molecules, orthorhombic S₈ and O₂ molecules.", "Learned potentials relaxed some other structures of this formula and put them higher, and DFT didn't calculate them, so one may still be lower.", "No moments survive from a start with parallel spins.", "The band gap is direct, at Γ. The valence bands are as high at the zone-boundary point k = (0.5, 0, 0), to within 0.01 eV. Here k is in the reciprocal axes of the conventional cell."]}, "run_times": {"relaxation_and_ground_state": ["The learned potential PET-MAD, first guess at the structure, which DFT may not use (64 atoms): 20 s on 4 vCPUs (AMD EPYC).", "r²SCAN+rVV10 single point (64 atoms, 3×3×3 k-mesh, spin-polarised): 15 s on 16 vCPUs (AMD EPYC).", "r²SCAN+rVV10 relaxation, 2 runs (64 atoms): 21 s (3×3×3 k-mesh, 11 steps) and 52 s (72 k-points, 2 steps) on 16 vCPUs.", "r²SCAN+rVV10 single point with band energies, 2 runs (64 atoms, 3×3×3 k-mesh): 13 s (bands at 19 k-points) and 18 s (bands at 42 k-points) on 16 vCPUs (AMD EPYC).", "Together these used 33 vCPU-minutes."]}}